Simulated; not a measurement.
{"formula": "MnCoSi2", "space_group": "P4/mmm", "property": "magnetic moments under pressure", "method": {"name": "r²SCAN, from cells of slightly less and more volume with the shape and atoms relaxed, at 0 K", "program": "dft", "known_error": "In our tests of r²SCAN on three strongly magnetic metals, the net moment's fall with pressure was within 12% of the measured one in two of them, but three times too small in YFe₂, and in 29 crystals whose d ln m/d ln V was 1 or more, another meta-GGA found no magnetic order in half, and typically differed by a factor of two in the rest."}, "notes": ["The remaining notes are on the crystal's structure and ground state.", "r²SCAN puts the magnetic metals Cr, Fe and Co too low in energy beside many of their compounds, so one that has been made can seem unstable, most of all where that element is among its competing phases."], "caution": "The crystal's structure or ground state is in some doubt; see the notes after the results.", "structure": {"cell": {"a": 3.854, "c": 2.788}, "sites": [["Mn", "1a", 0, 0, 0], ["Co", "1c", 0.5, 0.5, 0], ["Si", "2e", 0, 0.5, 0.5]], "relaxed_in": "r²SCAN", "starting_structure": "a calculated one from the Alexandria database"}, "values": {"log_moment_slope_with_log_volume": 6.19, "hydrostatic_bulk_modulus_GPa": 251}, "ground_state": {"method": "r²SCAN", "program": "dft", "energy_above_hull_meV_per_atom": 99, "magnetic_order": "ferromagnetic", "kind_of_order_is_decided_in_this_method": false}, "notes_on_the_results": {"notes": ["With 2% less and more volume (steps of 0.02 in ln V), and the shape and atoms relaxed, in the same magnetic order, the pressure changes by +5.26 and −4.79 GPa, which is a bulk modulus of 251 GPa. Each 1% of volume changes a by 0.33% and c by 0.34%.", "The integral of the spin density's size, which is 0.12 μB per atom, changes by −11.49% when squeezed and by +13.26% when stretched, so d ln m/d ln V is 6.19. The net moment changes by −0.003 and +0.001 μB per formula unit.", "The remaining notes are on the crystal's structure and ground state.", "Another structure of this formula, one from the Materials Project in space group P2_1, lies 47 meV per atom below the crystal.", "The magnetic order is undecided, since the lowest states are too close to rank with confidence. DFT often gives a metal weak moments that the real one lacks, so this one's may not be real."]}, "run_times": {"this_property": ["r²SCAN relaxation in a fixed cell, 5 runs (4 atoms, 4,896 k-points, spin-polarised, 1 step): 8 to 13 s each on 16 vCPUs (AMD EPYC), summing to 57 s."]}}